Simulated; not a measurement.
{"formula": "Sc7Mg5", "space_group": "Cm", "property": "magnetic moments under pressure", "method": {"name": "r²SCAN, from cells of slightly less and more volume with the shape and atoms relaxed, at 0 K", "program": "dft", "known_error": "In our tests of r²SCAN on three strongly magnetic metals, the net moment's fall with pressure was within 12% of the measured one in two of them, but three times too small in YFe₂, and in 29 crystals whose d ln m/d ln V was 1 or more, another meta-GGA found no magnetic order in half, and typically differed by a factor of two in the rest."}, "notes": ["The remaining notes are on the crystal's structure and ground state.", "r²SCAN can give a metal moments that are too large, or that the real one lacks, and can choose the wrong order."], "values": {"log_moment_slope_with_log_volume": 0.3, "hydrostatic_bulk_modulus_GPa": 48.5}, "structure": {"cell": {"a": 16.689, "b": 3.295, "c": 11.95, "beta": 118.47}, "sites": [["Sc", "2a", 0, 0, 0], ["Sc", "2a", 0.0317, 0, 0.7518], ["Sc", "2a", 0.1627, 0, 0.5019], ["Sc", "2a", 0.1981, 0, 0.2548], ["Sc", "2a", 0.3649, 0, 0.7508], ["Sc", "2a", 0.4977, 0, 0.5036], ["Sc", "2a", 0.833, 0, 0.5048], ["Mg", "2a", 0.3299, 0, 0.9979], ["Mg", "2a", 0.5277, 0, 0.2498], ["Mg", "2a", 0.6671, 0, 0.0039], ["Mg", "2a", 0.6963, 0, 0.7514], ["Mg", "2a", 0.8632, 0, 0.2496]], "relaxed_in": "r²SCAN", "starting_structure": "a calculated one from the Alexandria database"}, "ground_state": {"method": "r²SCAN", "program": "dft", "energy_above_hull_meV_per_atom": 37, "magnetic_order": "antiferromagnetic"}, "notes_on_the_results": {"notes": ["With 2% less and more volume (steps of 0.02 in ln V), and the shape and atoms relaxed, in the same magnetic order, the pressure changes by +1.00 and −0.93 GPa, which is a bulk modulus of 48.5 GPa. Each 1% of volume changes a by 0.36%, b by 0.30% and c by 0.34%, and the angles too.", "The integral of the spin density's size, which is 0.34 μB per atom, changes by −0.62% when squeezed and by +0.56% when stretched, so d ln m/d ln V is 0.30."]}, "run_times": {"this_property": ["r²SCAN relaxation in a fixed cell, 9 runs (24 atoms, 160 k-points, spin-polarised): from 1.8 min (2 steps) to 4.2 min (4 steps) on 16 vCPUs, summing to 25 min."]}}